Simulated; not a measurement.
{"formula": "YOF", "space_group": "Pnma", "property": "point defect", "of": {"defect": "Pm on Y's site"}, "method": {"name": "HSE06 supercell at one k-point, with the atoms held where r²SCAN left them after a search in PBEsol, and corrected for its size, with the 4f electrons of Pm held in the core, as many as Pm³⁺ has", "program": "VASP 6.6.1, with our DFT code for the band gap and the permittivities, and pydefect 0.10.1 for the correction", "known_error": "This sort of defect wasn't checked systematically, but donors' levels deeper than 0.1 eV were 0.3 eV from measured ones on average, and anion vacancies' 0.5 eV; any level at which the 4f shell of Pm gains or loses an electron is missing, and so is any charge that needs one."}, "notes": ["Charges from +2 to −4 were calculated, in a supercell of 96 atoms whose images lie 11.0 Å apart. There, at one mean-value k-point, away from Γ, VASP relaxed 25 defect structures with PBEsol, and then, with r²SCAN, the best at each charge that the defect held. A relaxation stops, often at its first step in the second functional, once it is predicted to gain under 4 meV more in the first or 8 meV in the second, and that gain is counted. One that runs out of steps may have up to 50 meV left. The size correction (after Kumagai and Oba) uses a static permittivity of 8.4 to 13.8 by axis.", "VASP then ran HSE06 on six of the defect's structures and on the perfect cell, with the atoms held. Those are the states that were stable in r²SCAN or might become so, and the hybrid hasn't tested any other charge. The valence-band top is the perfect cell's highest level, moved by r²SCAN's step from its k-point to the true top, and the gap of 6.7 eV is HSE06's by our DFT code.", "An electron that might trap itself beside it wasn't sought.", "The remaining notes are on the crystal's structure and ground state.", "The gap in r²SCAN is typically 20 to 30% too narrow, by our tests."], "caution": "Some of these results are doubtful; see the notes after them.", "values": {"stable_charges": null, "transition_levels": null}, "structure": {"cell": {"a": 10.961, "b": 3.697, "c": 4.064}, "sites": [["Y", "4c", 0.1014, 0.25, 0.2467], ["O", "4c", 0.0165, 0.25, 0.7449], ["F", "4c", 0.2736, 0.25, 0.5884]], "relaxed_in": "r²SCAN", "starting_structure": "a calculated one from the Alexandria database"}, "ground_state": {"method": "r²SCAN", "program": "our DFT code", "energy_above_hull_meV_per_atom": 19, "magnetic_order": "none"}, "notes_on_the_results": {"notes": ["Its levels in HSE06 aren't settled, since the study in r²SCAN, with self-interaction taken out, traps a hole on it, and the hybrid binds it less than that study does, and by under 0.6 eV if at all, on a structure from that study.", "Counting from the valence-band top, the study from r²SCAN's energies, in the same gap, has (+1/0) at 0.79 eV; (0/−1) at 6.15 eV; (−1/−3) at 6.24 eV; (−3/−4) at 6.38 eV. That study's energy at a charge of +1 isn't plain r²SCAN's, whose self-interaction tends to spread a carrier. The trapped hole's energy is taken from its orbital, as calculated in the same structure without that carrier. Not all of that study's levels are settled.", "These further numbers aren't settled. By HSE06's own states, at +1, 0, −1, −2, −3 and −4, (+1/0) lies 0.20 eV above the valence-band top, (0/−1) lies 0.35 eV below the conduction-band bottom, (−1/−3) lies 0.30 eV below the conduction-band bottom and (−3/−4) lies 0.22 eV below the conduction-band bottom.", "The remaining notes are on the crystal's structure and ground state.", "The crystal lies 19 meV per atom above another structure of this formula, a measured one (COD 2106385) in space group R-3m."]}, "run_times": {"this_property": ["Our DFT code, r²SCAN single point (12 atoms, 60 k-points): 7 s on 4 vCPUs (AMD EPYC).", "Our DFT code, HSE06 single point (12 atoms, 36 k-points): 25 s on 16 vCPUs (AMD EPYC).", "Our DFT code, r²SCAN single point with band energies (12 atoms, 120 k-points, bands at 4 k-points): 13 s on 4 vCPUs (AMD EPYC).", "Our DFT code, r²SCAN DFPT Γ-point phonons, permittivity and Born charges with their ground state (12 atoms, 60 k-points, further k-points of its own for the field's response): 19 s on 16 vCPUs (AMD EPYC).", "pydefect, finite-size charge corrections, 38 runs: 2 to 5 s each on 4 vCPUs, summing to 98 s.", "Its runs, timed or not, include those on the perfect crystal, and the semilocal search for the defect's structures."]}}